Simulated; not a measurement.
{"formula": "Y6Si2TeS3", "space_group": "C2/m", "property": "band gap", "method": {"name": "HSE06, without phonons or spin–orbit coupling, but for the values that name the coupling", "program": "dft", "known_error": "In our tests HSE06 closed several narrow gaps, of up to 0.3 eV, and an optical one of 0.75 eV. A zero can also be false where the real crystal has a lower symmetry."}, "notes": ["The calculation keeps the crystal's symmetry, so it could miss a gap that needs orbitals or charges to order, or atoms to pair."], "structure": {"cell": {"a": 17.699, "b": 4.069, "c": 8.197, "beta": 102.5}, "sites": [["Y", "4i", 0.1682, 0, 0.582], ["Y", "4i", 0.1749, 0, 0.0997], ["Y", "4i", 0.4952, 0, 0.7235], ["Si", "4i", 0.3331, 0, 0.6648], ["Te", "2a", 0, 0, 0], ["S", "2c", 0, 0, 0.5], ["S", "4i", 0.3366, 0, 0.1635]], "relaxed_in": "r²SCAN", "starting_structure": "a calculated one from the Alexandria database"}, "values": {"band_gap_eV": 0.0, "band_gap_with_spin_orbit_eV": 0.0}, "ground_state": {"method": "r²SCAN", "program": "dft", "energy_above_hull_meV_per_atom": 57, "band_gap_eV": 0.0, "band_gap_with_spin_orbit_eV": 0.0, "magnetic_order": "none"}, "notes_on_the_results": {"notes": ["When HSE06 is made self-consistent with spin–orbit coupling, there is still no gap."]}, "run_times": {"this_property": ["HSE06 single point with band energies (12 atoms, 64 k-points, bands at 9 k-points): 25 s on 16 vCPUs (AMD EPYC).", "r²SCAN+SOC single point with band energies (12 atoms, 96 k-points, with a search for the band edges over many further k-points): 39 s on 16 vCPUs (AMD EPYC).", "HSE06+SOC single point with band energies (12 atoms, 64 k-points, bands at 3 k-points): 2.1 min on 32 vCPUs (AMD EPYC).", "Together these used 85 vCPU-minutes."]}}